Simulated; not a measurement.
{"formula": "Ti3Cu2Ga", "space_group": "P4/mmm", "property": "magnetic ordering temperature, exchange couplings and magnons", "method": {"name": "r²SCAN linear response, with a classical Monte Carlo", "program": "The DFT code and UppASD 6.0.2"}, "notes": ["The spins are turned slightly, with all the electrons free to relax, and the energy is mapped on E = −Σ J e·e over pairs of unit vectors, so a positive J favours parallel spins.", "The Curie–Weiss temperature is much rougher than an ordering temperature, and can have the wrong sign where couplings compete.", "A coupling's neighbours are the number of such pairs that an atom of its first site has, on average.", "An element's sites are numbered as they come in the structure.", "The remaining notes are on the crystal's structure and ground state.", "r²SCAN can give a metal moments that are too large, or that the real one lacks, and can choose the wrong order."], "caution": "Some of these results are doubtful; see the notes after them.", "values": {"neel_temperature_K": 94, "mean_field_temperature_K": 255, "curie_weiss_temperature_K": 172, "model_keeps_the_order": true, "magnon_bandwidth_meV": 401, "mean_spins_with_what_they_induce_μB": {"Ti1": 0.85, "Ti2": 0.9}, "chief_couplings": [{"pair": "Ti1–Ti1", "distance_Å": 2.79, "neighbours": 4, "spins": "parallel", "J_meV": 18.1}, {"pair": "Ti1–Ti1", "distance_Å": 3.95, "neighbours": 4, "spins": "parallel", "J_meV": -1.1}, {"pair": "Ti1–Ti1", "distance_Å": 5.59, "neighbours": 4, "spins": "parallel", "J_meV": -2.2}, {"pair": "Ti2–Ti2", "distance_Å": 2.79, "neighbours": 4, "spins": "parallel", "J_meV": 22.5}, {"pair": "Ti2–Ti2", "distance_Å": 3.95, "neighbours": 4, "spins": "parallel", "J_meV": -7.6}, {"pair": "Ti2–Ti2", "distance_Å": 3.97, "neighbours": 1, "spins": "opposed", "J_meV": -5.7}, {"pair": "Ti1–Ti2", "distance_Å": 3.67, "neighbours": 2, "spins": "opposed", "J_meV": 4.6}, {"pair": "Ti1–Ti2", "distance_Å": 4.61, "neighbours": 8, "spins": "opposed", "J_meV": -3.2}, {"pair": "Ti1–Ti2", "distance_Å": 5.39, "neighbours": 8, "spins": "opposed", "J_meV": 1.7}]}, "structure": {"cell": {"a": 2.793, "c": 11.297}, "sites": [["Ti", "1a", 0, 0, 0], ["Ti", "2g", 0, 0, 0.3245], ["Cu", "2h", 0.5, 0.5, 0.162], ["Ga", "1d", 0.5, 0.5, 0.5]], "relaxed_in": "r²SCAN", "starting_structure": "a calculated one from the Alexandria database"}, "ground_state": {"method": "r²SCAN", "program": "dft", "energy_above_hull_meV_per_atom": 72, "magnetic_order": "antiferromagnetic", "kind_of_order_is_decided_in_this_method": false}, "notes_on_the_results": {"notes": ["In this calculation it is a metal.", "All of one atom's couplings add up to: Ti1 +66.2, Ti2 +65.1 meV. In such a sum each counts as positive where it favours this order. The model fades them out between 12 and 24 Å, and each sum is of the faded ones, though the chief couplings are given whole. In the model, parallel spins lie 10 meV per spin above this order, with the structure held.", "This order isn't quite stable in the model, but cooling it in UppASD finds nothing that is lower by a thousandth of its energy. But the DFT code, with all the couplings that its k-mesh gives and none faded out, warned that the order is unstable. So it is doubtful that the order holds, though the model keeps it.", "In one direction its order has next to no stiffness, since its layers or chains are hardly coupled or since couplings cancel, and a lone layer or chain of such spins never quite orders. So the Monte Carlo's figure is only an estimate: the temperature at which the order spreads across the finite sample that was simulated, or across one of its layers. Whether and where the real crystal orders would depend on its anisotropy and on quantum fluctuations, which are left out. Couplings that oppose this order cancel 53% of those that favour it. The Monte Carlo's figure is sensitive to errors in that share.", "The magnons are from linear spin-wave theory without anisotropy, and long waves travel at 5.2 km/s in the fastest direction. The long waves' speed in the slowest direction couldn't be settled. But the long waves depend too much on distant couplings for that to be given as a value. The higher magnons would be broadened by the electrons' spin flips. The model holds these small moments at a fixed size, so its magnons may be far off.", "The response is on a k-mesh of 648 points, with a smearing of 0.1 eV.", "Moments this small change their size as they turn, which the model leaves out, so the temperatures may be wrong by a factor of two or more.", "A metal's distant couplings converge slowly. In our test on 142 metals of up to 16 atoms, by the force theorem, a k-mesh 1.5 times as fine, with the couplings faded out by 36 Å, changed the mean-field temperature by a median 1%. It changed those stiffnesses and magnon speeds that we would give as values by a median 3%, and one in ten by over 14%, and it reversed the order's stability against small turns in 9 of the metals.", "The remaining notes are on the crystal's structure and ground state.", "The magnetic order is undecided, since the lowest states are too close to rank with confidence."]}, "run_times": {"this_property": ["r²SCAN single point (12 atoms, 98 k-points, spin-polarised, light settings): 12 s on 4 vCPUs (AMD EPYC).", "r²SCAN single point with exchange couplings (12 atoms, 648 k-points, spin-polarised): 35 min on 16 vCPUs (Intel Xeon).", "UppASD, classical Heisenberg Monte Carlo temperature scan with the model's ground state and spin waves (6 spins and 5,932 couplings per cell, supercells of some thousands of spins): 17 min on 4 vCPUs (AMD EPYC).", "Together these used 10 vCPU-hours."]}}